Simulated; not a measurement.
{"formula": "PbCuAsS3", "space_group": "Pmn2_1", "property": "relaxed structure and ground state", "method": {"name": "r²SCAN", "program": "VASP 6.6.1", "in_general": "The crystal is relaxed with density functional theory in VASP, a plane-wave PAW code, using r²SCAN, a meta-GGA functional, with spin. DFT starts from a learned potential's guess (PET-MAD or PET-OMat) where that lies near the starting structure, and from the starting structure too where the guess goes far. A few collinear magnetic orders are tried wherever a moment survives, and the relaxation keeps the starting symmetry unless such an order lowers it. All this is at 0 K, for perfectly ordered crystals, without zero-point energy, spin–orbit coupling, a Hubbard U or long-range dispersion forces. VASP gives the energies, forces and stresses, and our own optimiser moves the atoms and the cell, with the stress corrected for the finite cutoff.", "caveats": ["Spin–orbit coupling, which is left out, may narrow or close this gap. In our tests on 186 insulators with lead, pooled over methods from PBE and r²SCAN to hybrids and G₀W₀, it took 0.3 eV off the gap in the median, and up to 1.4."]}, "values": {"volume_Å3_per_atom": 23.18, "density_g_per_cm3": 5.27, "formation_energy_eV_per_atom": -0.404, "cohesive_energy_eV_per_atom": 3.46, "band_gap_eV": 1.06, "least_direct_gap_eV": 1.08, "magnetic_order": "none"}, "structure": {"cell": {"a": 7.626, "b": 8.162, "c": 8.94}, "sites": [["Pb", "2a", 0, 0.0471, 0], ["Pb", "2a", 0, 0.4202, 0.3105], ["Cu", "4b", 0.239, 0.2255, 0.7326], ["As", "2a", 0, 0.0002, 0.4677], ["As", "2a", 0, 0.5658, 0.8835], ["S", "2a", 0, 0.2469, 0.5852], ["S", "2a", 0, 0.7173, 0.1021], ["S", "4b", 0.2239, 0.0473, 0.3045], ["S", "4b", 0.2275, 0.3943, 0.9399]], "relaxed_in": "r²SCAN", "starting_structure": "a measured one from the Crystallography Open Database", "before_relaxation": {"space_group": "Pmn2_1", "cell": {"a": 7.634, "b": 8.076, "c": 8.737}, "sites": [["Pb", "2a", 0, 0.0537, 0], ["Pb", "2a", 0, 0.421, 0.3134], ["Cu", "4b", 0.2411, 0.2257, 0.7348], ["As", "2a", 0, 0.0041, 0.4646], ["As", "2a", 0, 0.5632, 0.8809], ["S", "2a", 0, 0.2515, 0.5863], ["S", "2a", 0, 0.722, 0.0997], ["S", "4b", 0.2247, 0.0587, 0.3013], ["S", "4b", 0.2294, 0.3958, 0.9507]]}}, "measured": ["Measured at an unlisted temperature: a = 7.634 Å, b = 8.076 Å and c = 8.737 Å (Edenharter et al., Zeitschrift für Kristallographie 131, 397, 1970; COD 9008199). The relaxed volume is 3.3% larger. In the measured cell, the relaxed fractional coordinates put every atom within 0.10 Å of its measured place."], "notes_on_the_results": {"notes": ["Relaxed PbCuAsS₃: space group Pmn2_1, 24 atoms in the primitive cell, 23.18 Å³ per atom, 5.27 g/cm³", "Neighbours: Pb1 has 7 S (3 at 2.84, 2 at 3.21 and 2 at 3.37 Å) and 2 Cu at 3.34 Å. Pb2 has 4 S (2 at 2.82, 1 at 2.83 and 1 at 3.06 Å) [PbS₄, all to one side, with angles of 80, 85, 95 and 157°; 2 more S at 3.49 Å]. Cu has 4 S at 2.26 to 2.35 Å and 1 Pb at 3.34 Å [CuS₄ tetrahedron, angles 103 to 113°]. As1 and As2 have 3 S at 2.27 to 2.31 Å [AsS₃ trigonal pyramid]. S1 has 2 Cu at 2.26 Å, 1 As at 2.27 Å and 1 Pb at 2.83 Å. S2 has 1 As at 2.31 Å, 2 Cu at 2.35 Å and 2 Pb at 2.84 and 3.06 Å. S3 and S4 have 1 As at 2.28 to 2.29 Å, 1 Cu at 2.31 to 2.33 Å (As–S–Cu 96 to 103°) and 2 Pb (1 at 2.82 to 2.84 and 1 at 3.21 to 3.37 Å). The shortest Cu–Cu distance is 3.65 Å.", "Formation energy: −0.404 eV per atom, from fcc Pb (space group Fm-3m), fcc Cu (space group Fm-3m), black As (space group Cmce, not its usual form) and orthorhombic S₈ (space group Fddd).", "Magnetism: no moments survive from a start with parallel spins.", "Band gap (r²SCAN): 1.06 eV, indirect, from Γ to a point near k = (0, 0.17, 0). At their nearest, the two edges' k-points lie 0.13 Å⁻¹ apart. The least direct gap is 1.08 eV, at a point near k = (0, 0.1, 0). Spin–orbit coupling, which is left out, may narrow or close this gap. In our tests on 186 insulators with lead, pooled over methods from PBE and r²SCAN to hybrids and G₀W₀, it took 0.3 eV off the gap in the median, and up to 1.4. Here k is in the reciprocal axes of the conventional cell."]}, "run_times": {"this_calculation": ["The learned potential PET-MAD, first guess at the structure, which DFT may not use (24 atoms): 19 s on 4 vCPUs (AMD EPYC).", "VASP, r²SCAN single point (24 atoms, 8 k-points, spin-polarised, light settings): 9.3 min on 4 vCPUs (AMD EPYC).", "VASP, r²SCAN single point (24 atoms, 36 k-points): 6.0 min on 16 vCPUs (Intel Xeon).", "The learned potential PET-OMat, finite-difference Hessian to precondition DFT's relaxation (24 atoms): 11 s on 4 vCPUs (AMD EPYC).", "VASP, r²SCAN relaxation (24 atoms, 8 k-points, 4 steps): 10 min on 16 vCPUs (AMD EPYC).", "VASP, r²SCAN single point with band energies (24 atoms, 3×3×3 k-mesh, bands at 60 k-points): 19 min on 16 vCPUs (AMD EPYC).", "Together these used 10 vCPU-hours."]}}